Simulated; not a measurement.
{"formula": "La6PtP2Se3", "space_group": "C2/m", "property": "magnetic ground state among collinear orders", "method": {"name": "r²SCAN+rVV10", "program": "dft", "known_error": "On metals with no moment on V to Ni or in an f shell in our tests, it told rightly whether a magnet has a net moment or is an antiferromagnet in 4 of 7, gave moments to 7 of 18 that have no magnetic order, and made weak magnets' moments several times too large. Its competing phases and elements may have used any of our builds. Put on one zero, their energies agreed within 0.13 meV per atom in nine of ten, but about one magnetic run in fifty ended in another state."}, "notes": ["The moments are spins alone, and a site's is that within a sphere whose radius is about 0.4 of its atom's shortest bond.", "A label such as La3 counts that element's sites, in the structure's order.", "The values with spin–orbit coupling rest on a further run, with no atom moved and the spins started along c. All the others leave it out."], "caution": "Some of these results are doubtful; see the notes after them.", "structure": {"cell": {"a": 18.811, "b": 4.237, "c": 8.666, "beta": 103.7}, "sites": [["La", "4i", 0.166, 0, 0.0939], ["La", "4i", 0.1702, 0, 0.5742], ["La", "4i", 0.4965, 0, 0.7593], ["Pt", "2a", 0, 0, 0], ["P", "4i", 0.3329, 0, 0.6655], ["Se", "2c", 0, 0, 0.5], ["Se", "4i", 0.3327, 0, 0.1676]], "relaxed_in": "r²SCAN+rVV10", "starting_structure": "a calculated one from the Alexandria database"}, "values": {"magnetic_order": "ferromagnetic", "kind_of_order_is_decided_in_this_method": false, "net_moment_μB_per_formula_unit": 0.53, "magnetisation_T": 0.018, "site_moments_μB": {"La3": 0.05}, "spin_polarisation_at_fermi_level_percent": -1, "with_spin_orbit": {"net_spin_moment_μB_per_formula_unit": 0.48}, "without_it_on_the_same_k_points": {"net_spin_moment_μB_per_formula_unit": 0.61}}, "ground_state": {"method": "r²SCAN+rVV10", "program": "dft", "energy_above_hull_meV_per_atom": 42}, "notes_on_the_results": {"notes": ["The polarisation is averaged over about 0.1 eV, and is negative since it favours the minority spin.", "The magnetic order is undecided, since a rougher run with opposed spins, which are slight within the atomic spheres, ended near or below parallel spins and wasn't followed up. The values are for the lowest of the other states. The pairs that Se bridges at over 140° are La–Se–La at 6.17 Å (180°) and 6.20 Å (180°). DFT often gives a metal weak moments that the real one lacks, so this one's may not be real.", "No state is clearly lower than this one, of those found from seven collinear starts. One rougher run, whose opposed spins are slight within the atomic spheres, ended 0.4 meV per magnetic atom below parallel spins, and isn't counted among the other states. The atoms that count as magnetic here are 2/3 of the La."]}}